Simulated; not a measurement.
{"formula": "AgVS2", "space_group": "P6_3/mmc", "property": "electric field gradients and quadrupole couplings", "method": {"name": "r²SCAN", "program": "dft", "known_error": "In our tests on 74 crystals, none a known magnet or with a U, 83 quadrupole couplings lay typically 10% from the measured ones, but small ones can be far off, and in four salts with nearly degenerate d orbitals Fe's Mössbauer splittings were mostly 1.6 to 3 times too large."}, "notes": ["The gradients are for atoms at rest. Vzz is the tensor's principal value of largest size. A coupling is the size of eQVzz/h, for the isotope's tabulated quadrupole moment Q (Stone, IAEA, INDC(NDS)-0833, 2021).", "The gradients are those of the magnetic state, whose order, uneven filling of the orbitals or slight distortion can give a site a gradient or an asymmetry that the structure's symmetry forbids. Where it makes a site's atoms differ, the largest is given. An NQR line leaves out the hyperfine field of that order, which would split it.", "The remaining notes are on the crystal's structure and ground state.", "r²SCAN can give a metal moments that are too large, or that the real one lacks, and can choose the wrong order."], "caution": "Some of these results are doubtful; see the notes after them.", "values": {"sites": {"Ag": {"Vzz_1e21_V_per_m2": -18.4, "asymmetry": 0.0}, "V": {"Vzz_1e21_V_per_m2": -3.77, "asymmetry": 0.58, "Vzz_axis": "along c", "isotope": "51V", "quadrupole_coupling_size_MHz": 4.74, "highest_NQR_line_MHz": 0.979}, "S": {"Vzz_1e21_V_per_m2": 3.32, "asymmetry": 0.12, "isotope": "33S", "quadrupole_coupling_size_MHz": 5.57, "highest_NQR_line_MHz": 2.79}}}, "structure": {"cell": {"a": 3.246, "c": 15.316}, "sites": [["Ag", "2a", 0, 0, 0], ["V", "2c", "1/3", "2/3", 0.25], ["S", "4e", 0, 0, 0.1565]], "relaxed_in": "r²SCAN", "starting_structure": "a calculated one, made by putting other elements into a structure from the Materials Project or the Crystallography Open Database and relaxing it with the learned potential PET-OMat"}, "ground_state": {"method": "r²SCAN", "program": "dft", "energy_above_hull_meV_per_atom": 6, "magnetic_order": "antiferromagnetic"}, "notes_on_the_results": {"notes": ["By Löwdin's projections, V's d orbitals hold 3.91 electrons, and dxy + dx²−y² − (dxz + dyz)/2 − dz² is −0.06, with z along the axis of Vzz. These counts move charge from anions to cations, so they compare only between sites with like neighbours, and to about 0.03 electron. A positive imbalance makes Vzz more positive, but uneven p orbitals, which aren't counted, often outweigh it.", "At Ag and S, a coarser mesh of k-points may change the gradient by up to a quarter, or by 0.04 × 10²¹ V/m² where it is small.", "The remaining notes are on the crystal's structure and ground state.", "Learned potentials relaxed some other structures of this formula and put them higher, and DFT didn't calculate them, so one may still be lower.", "In its magnetic order, a distortion strains the crystal by up to 0.4% and shifts atoms by up to 0.06 Å, which is averaged out in the structure that is given.", "The ground state's bands, in r²SCAN, touch or overlap only slightly, and that functional can close a real gap."]}, "run_times": {"this_property": ["r²SCAN single point with electric field gradients, 2 runs (16 atoms, spin-polarised): 52 s (336 k-points) and 84 s (672 k-points) on 16 vCPUs (AMD EPYC).", "r²SCAN single point (16 atoms, 512 k-points, spin-polarised): 1.8 min on 16 vCPUs (AMD EPYC).", "Together these used 64 vCPU-minutes."]}}